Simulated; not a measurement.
{"formula": "Sb4O5Cl2", "space_group": "P2_1/c", "property": "Seebeck coefficient against doping and temperature", "of": {"carriers": "electrons"}, "method": {"name": "Boltzmann equation at a constant relaxation time, on r²SCAN's bands with spin–orbit coupling and without rVV10", "program": "The DFT code and BoltzTraP2 26.3.1", "known_error": "In our only tests with gaps over 1 eV in r²SCAN, on three oxides and TiCoSb, whose gaps reach 2.2 eV, it fell short of all 14 measured coefficients, typically by a third. Our checks add no k-points between the lines that a note describes, so a value can occasionally be off by several times what they show, above all where many bands cross near an edge, as in a supercell."}, "notes": ["Each mass is that of one parabolic band with as many electrons and the same conductivity or Seebeck coefficient.", "The values without an axis are for grains of all orientations side by side. In so low a symmetry the axes are the conductivity's principal ones, which are found anew at each doping and temperature.", "While one sign of carrier conducts, the coefficient depends on how the relaxation time changes with energy, and not on its length. The second set of values has scattering in proportion to the density of states, which in doped crystals missed measurements by more, nearly always falling short, and sometimes had the wrong sign.", "The highest power factor is sought among the dopings of 10¹⁷ to 10²¹ per cm³ that give the coefficient the carriers' own sign, and leave the Fermi level within 0.5 eV of the gap.", "Doping only moves the Fermi level in the static crystal's bands, which is crude at 10²¹ per cm³. Phonon drag and polarons are left out, and whether the crystal can be so doped or so heated isn't calculated.", "The remaining notes are on the crystal's structure and ground state.", "The gap in r²SCAN+rVV10 is typically 20 to 30% too narrow, by our tests.", "With spin–orbit coupling a gap in r²SCAN+rVV10 is usually too narrow, so it needn't be nearer the real one than the gap without."], "values": {"net_doping_per_cm3": [1e+18, 1e+19, 1e+20, 1e+21], "seebeck_coefficient_microvolt_per_K": {"300 K": [-518, -324, -156, -56], "600 K": [-637, -440, -252, -106], "900 K": [-704, -506, -312, -142]}, "seebeck_coefficient_with_scattering_by_density_of_states_microvolt_per_K": {"300 K": [-441, -247, -88, -19], "600 K": [-551, -354, -170, -44], "900 K": [-618, -420, -228, -72]}, "seebeck_coefficient_by_axis_microvolt_per_K": {"best conducting": {"300 K": [-512, -318, -149, -53], "600 K": [-629, -432, -244, -102], "900 K": [-695, -497, -303, -134]}, "second": {"300 K": [-524, -331, -169, -66], "600 K": [-656, -459, -270, -113], "900 K": [-718, -520, -325, -146]}, "third": {"300 K": [-524, -329, -153, -40], "600 K": [-628, -430, -240, -101], "900 K": [-699, -501, -308, -150]}}, "conductivity_over_relaxation_time_1e18_per_ohm_m_s": {"300 K": [0.024, 0.24, 2.2, 16], "600 K": [0.02, 0.2, 1.9, 15], "900 K": [0.017, 0.17, 1.6, 14]}, "conductivity_over_relaxation_time_by_axis_1e18_per_ohm_m_s": {"best conducting": {"300 K": [0.037, 0.36, 3.2, 21], "600 K": [0.028, 0.28, 2.6, 20], "900 K": [0.023, 0.23, 2.2, 18]}, "second": {"300 K": [0.021, 0.21, 1.9, 19], "600 K": [0.019, 0.19, 1.9, 18], "900 K": [0.018, 0.18, 1.8, 16]}, "third": {"300 K": [0.015, 0.15, 1.4, 8.2], "600 K": [0.012, 0.12, 1.1, 7.9], "900 K": [0.0096, 0.096, 0.93, 7.5]}}, "fermi_level_above_the_conduction_band_bottom_eV": {"300 K": [-0.09, -0.03, 0.05, 0.21], "600 K": [-0.25, -0.12, 0.0, 0.19], "900 K": [-0.43, -0.25, -0.07, 0.16]}, "conductivity_mass_in_electron_masses": {"300 K": [1.2, 1.2, 1.3, 1.7], "600 K": [1.4, 1.4, 1.5, 1.8], "900 K": [1.7, 1.7, 1.7, 2.0]}, "seebeck_mass_in_electron_masses": {"300 K": [1.2, 1.2, 1.4, 1.9], "600 K": [1.5, 1.5, 1.6, 1.9], "900 K": [1.7, 1.7, 1.7, 1.9]}, "highest_power_factor_over_relaxation_time_1e10_W_per_m_K2_s": {"300 K": 5.6, "600 K": 17, "900 K": 28}, "doping_at_that_power_factor_per_cm3": {"300 K": 2e+20, "600 K": 8e+20, "900 K": 9e+20}, "seebeck_coefficient_at_that_power_factor_microvolt_per_K": {"300 K": -108, "600 K": -118, "900 K": -152}, "gap_of_these_bands_eV": 2.84}, "structure": {"cell": {"a": 6.246, "b": 5.135, "c": 13.42, "beta": 98.51}, "sites": [["Sb", "4e", 0.1874, 0.223, 0.5536], ["Sb", "4e", 0.2074, 0.6143, 0.8001], ["O", "2a", 0, 0, 0], ["O", "4e", 0.0708, 0.0072, 0.4186], ["O", "4e", 0.0728, 0.1632, 0.2098], ["Cl", "4e", 0.4879, 0.2073, 0.885]], "relaxed_in": "r²SCAN+rVV10", "starting_structure": "a measured one from the Crystallography Open Database"}, "ground_state": {"method": "r²SCAN+rVV10", "program": "dft", "energy_above_hull_meV_per_atom": 0, "magnetic_order": "none"}, "notes_on_the_results": {"notes": ["The bands have a gap of 2.84 eV, against a gap of 2.95 eV without spin–orbit coupling.", "The sums count the calculated bands' states within 1.2 eV of the band edges, with BoltzTraP2's limit on the Fermi function's argument (fd._FD_XMAX) set to 60. For the second set, our script finds the mean squared velocity at each energy in bins of 0.005 meV, on up to eight randomly shifted k-meshes.", "BoltzTraP2 interpolated the bands from 819 k-points that symmetry leaves distinct, and misses further points near the edges by about 2 meV. The crystal's lattice planes lie up to 13.3 Å apart, so each k-point near a band edge was put on a line of 16 across the zone, at right angles to those planes. As a check, the sums were repeated with lines of half as many, and with a Fourier series that is smoother from one line to the next, each time with other random shifts. That changes the given tables of Seebeck coefficients and conductivities by 2% or less, with a coefficient's size taken as at least 86 μV/K and at most 500."]}, "run_times": {"this_property": ["r²SCAN single point (22 atoms, 24 k-points): 17 s on 4 vCPUs (AMD EPYC).", "r²SCAN single point (22 atoms, 100 k-points): 14 s on 16 vCPUs (AMD EPYC).", "r²SCAN single point with band energies, 2 runs (22 atoms, 24 k-points): 11 s (bands at 20 k-points) and 25 s (bands at 76 k-points) on 16 vCPUs.", "r²SCAN single point with band energies (22 atoms, 24 k-points, bands at 10 k-points): 20 s on 4 vCPUs (AMD EPYC).", "r²SCAN+SOC single point with band energies, 3 runs (22 atoms, 24 k-points): from 27 s (bands at 33 k-points) to 2.4 min (bands at 135 k-points) on 16 vCPUs, summing to 3.9 min.", "r²SCAN+SOC single point with band energies, 4 runs (22 atoms, 24 k-points): from 1.9 min (bands at 165 k-points) to 2.5 min (bands at 166 k-points) on 16 vCPUs (Intel Xeon), summing to 9.3 min.", "BoltzTraP2, band interpolation and Boltzmann transport, 3 runs (22 atoms, 12 bands): from 13 s (415 irreducible k-points) to 24 s (819 irreducible k-points) on 4 vCPUs (AMD EPYC), summing to 61 s.", "Together these used 3.8 vCPU-hours."]}}